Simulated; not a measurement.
{"title": "The residual resistivity of RhSi (MnP type) with Si on sites of Rh, 6.0 for each 100 of all its sites, which is 12% of its Rh sites", "composition, at.%": {"Si": 56.0, "Rh": 44.0}, "the perfect crystal": "RhSi (MnP type), Pnma (62)", "series": ["The residual resistivity of RhSi (MnP type) with Si on sites of Rh", "The residual resistivity of RhSi (MnP type) with defects, about 6 for each 100 of all the crystal's sites", "The residual resistivity of silicides with Si on sites of the other element, about 6 for each 100 of all the crystal's sites"], "method": "The Kubo–Greenwood formula, summed by our own script on the levels and velocities of plane-wave PAW DFT in VASP 6.6.1, in r²SCAN, PBEsol and LDA, all on structures that PBEsol relaxed at 400 eV on 2×2×2 k-points. Each method has one self-consistent run on each cell, on 8 other inequivalent k-points, at 400 eV, with a Gaussian smearing of 0.1 eV and the PBE PAW datasets Si and Rh. The runs have no spin, and no moments were tried. A periodic cell conducts perfectly by itself, so each one's conductivity, as a mean over directions, was summed with an added scattering rate η of 0.1 to 0.5 eV (a Lorentzian's half width), and fitted to 1/(ρ + aη) + cη. The result is the cells' mean ρ, and the extrapolation is our own. The atoms are at rest, so it leaves out phonons, as well as grain boundaries, surfaces, spin–orbit coupling and localisation beyond the cell.", "structures found by": "Three supercells of different shapes each had 100 Si and 100 Rh sites. In each, 12 random Rh atoms were replaced by Si. Each cell was shaken and relaxed on the learned potential PET-MAD, and PBEsol then relaxed its atoms and its cell. The disorder is frozen in, and wasn't annealed. We didn't calculate whether the crystal would hold so much, or would hold it in this form, so a real film may instead have other defects, clusters or a second phase.", "our tests": "We compared about 680 of our results with about 3 defects for each 100 sites, in PBEsol, with the dilute limit by another method and program, which they needn't match exactly. In hosts with ample carriers, about 530 defects with no spin gave a median of 0.99 times that limit, with four fifths between 0.78 and 1.22 times, and all between 0.3 and 2.5. Another 70 weak scatterers, whose limit is under 5 µΩ·cm, gave 0.8 to 2.3 times, and 34 that were run with spin 0.2 to 1.9. In semimetals and other hosts with few carriers, 46 gave 0.1 to 3.3 times. That leaves out the cases that we call unresolved and ten whose guests lay in another place, and no larger amount was compared. The functionals share these errors, so their spread is no bound on them.", "lab check": "This method narrowly passed its lab check on crystals. r²SCAN (or PBEsol, for three with moments) was off by a factor of 1.32 on average, where our limit for passing is 1.35, against the measured residual resistivities of 21 crystals with 2 to 26% of vacancies or solutes. It gave 0.6 to 1.3 times the measured value, but 3.5 times for one nitride whose perfect crystal is unstable. It put in the right order all ten pairs that differ only in amount, and whose measured values differ by over 20%. None had interstitials or exchanged atoms, and none was of NiAl, TiN, Ru, Mo, Rh or Ir.", "doubts": ["The perfect crystal should give zero, but gives 27 µΩ·cm in r²SCAN, 32 µΩ·cm in PBEsol and 32 µΩ·cm in LDA, as the fit can take low transitions between a crystal's own bands for scattering. This value may be too high by about as much.", "Some of these results are doubtful; see the notes after them."], "results": {"r²SCAN": {"the residual resistivity, in µΩ·cm": 227, "the same from each cell alone, µΩ·cm": [268, 171, 243], "the same from η of 0.2 to 0.6 eV, µΩ·cm": 238, "the same for the perfect crystal, which should give zero, µΩ·cm": 26.9, "states at the Fermi level, per eV and atom": 0.23, "the perfect crystal's states there": 0.26}, "PBEsol": {"the residual resistivity, in µΩ·cm": 227, "the same from each cell alone, µΩ·cm": [268, 174, 240], "the same from η of 0.2 to 0.6 eV, µΩ·cm": 236, "the same for the perfect crystal, which should give zero, µΩ·cm": 31.8, "states at the Fermi level, per eV and atom": 0.25, "the perfect crystal's states there": 0.28}, "LDA": {"the residual resistivity, in µΩ·cm": 226, "the same from each cell alone, µΩ·cm": [266, 174, 239], "the same from η of 0.2 to 0.6 eV, µΩ·cm": 235, "the same for the perfect crystal, which should give zero, µΩ·cm": 31.9, "states at the Fermi level, per eV and atom": 0.25, "the perfect crystal's states there": 0.29}}, "the methods' range, as % of their mean": 0, "the resistivity over the number of defects for each 100 of all the sites, µΩ·cm": {"r²SCAN": 38, "PBEsol": 38, "LDA": 38}, "each element's rough share of the states at the Fermi level within the atoms' spheres, in r²SCAN, %": {"Si": 20, "Rh": 80}, "the relaxed cells, in PBEsol": {"density, g/cm³": 7.31, "the perfect crystal's density, g/cm³": 8.05, "swelling over the perfect crystal with as many sites, % by volume (unsure by 0.5 points or more)": 2.7, "the largest principal strain of any cell against the perfect crystal, at equal volumes, % (unsure by up to 2 points)": 9.3, "rms move of the atoms from their sites, Å": 0.17, "shortest and typical distance from an atom of the first element to the nearest of the second, Å": {"Rh–Rh": [2.75, 2.82], "Rh–Si": [2.3, 2.36], "Si–Si": [2.35, 2.6]}}, "the first cell": {"vectors, Å": [[-5.418, 13.498, -0.009], [-10.863, -6.754, -6.077], [-5.41, -3.381, 12.117]], "atoms, Å": [["Si", -7.11, -2.46, -0.47], ["Si", -14.44, -4.11, 6.43], ["Si", -9.82, -2.45, -2.68], ["Si", -11.76, -4.09, 8.63], ["Si", -10.77, -2.44, -5.04], ["Si", -7.15, 0.83, -0.44], ["Si", -14.44, -0.94, 6.41], ["Si", -9.85, 0.84, -2.62], ["Si", -11.84, -0.85, 8.68], ["Si", -12.71, 0.91, 5.59], ["Si", -14.53, 2.49, 0.46], ["Si", -15.24, 0.77, 3.45], ["Si", -11.88, 2.52, 2.58], ["Si", -7.2, 4.16, -0.43], ["Si", -14.52, 2.61, 6.41], ["Si", -9.81, 4.17, -2.44], ["Si", -11.82, 2.4, 8.6], ["Si", -16.26, 0.78, 7.05], ["Si", -12.49, 4.17, 5.6], ["Si", -14.53, 5.9, 0.47], ["Si", -15.37, 4.24, 3.56], ["Si", -11.91, 5.82, 2.57], ["Si", -7.23, 7.44, -0.38], ["Si", -14.42, 5.79, 6.53], ["Si", -9.82, 7.57, -2.57], ["Si", -11.97, 5.85, 8.43], ["Si", -10.87, 5.81, 11.14], ["Si", -12.81, 7.61, 5.43], ["Si", -8.86, -4.19, 0.51], ["Si", -9.72, -5.86, 3.47], ["Si", -11.81, 9.3, 2.46], ["Si", -7.25, 11.03, -0.38], ["Si", -9.07, -4.06, 6.41], ["Si", -9.71, -5.89, 9.67], ["Si", -11.76, 9.35, 8.69], ["Si", -10.81, -5.91, 7.12], ["Si", -7.05, -2.51, 5.64], ["Si", -9.14, -0.82, 0.36], ["Si", -9.88, -2.58, 3.38], ["Si", -6.44, -0.81, 2.64], ["Si", -1.64, 0.89, -0.37], ["Si", -8.9, -0.83, 6.62], ["Si", -9.84, -2.5, 9.5], ["Si", -6.44, -0.81, 8.68], ["Si", -7.15, 0.86, 5.6], ["Si", -9.12, 2.5, 0.42], ["Si", -9.82, 0.93, 3.38], ["Si", -6.4, 2.5, 2.56], ["Si", -7.32, 0.83, 11.64], ["Si", -9.14, 2.49, 6.45], ["Si", -9.83, 0.8, 9.52], ["Si", -6.35, 2.52, 8.69], ["Si", -7.12, 4.18, 5.64], ["Si", -9.13, 5.85, 0.47], ["Si", -9.92, 4.2, 3.5], ["Si", -6.47, 5.92, 2.51], ["Si", -17.94, -2.6, 5.65], ["Si", -9.03, 5.76, 6.47], ["Si", -9.91, 4.0, 9.44], ["Si", -17.34, -0.97, 2.71], ["Si", -7.09, 7.61, 5.31], ["Si", -9.19, 9.27, 0.41], ["Si", -10.03, 7.36, 3.32], ["Si", -6.31, 9.24, 2.69], ["Si", -8.47, 9.13, 3.96], ["Si", -18.27, 0.86, 5.36], ["Si", -9.05, 9.47, 6.37], ["Si", -9.66, 7.63, 9.49], ["Si", -17.1, 2.52, 2.64], ["Si", -8.09, 7.69, 7.63], ["Si", -10.99, 7.65, 7.11], ["Si", -18.05, 4.03, -0.51], ["Si", -3.65, -0.8, 0.54], ["Si", -4.59, -2.45, 3.46], ["Si", -6.51, 12.57, 2.3], ["Si", -16.33, 5.85, -1.23], ["Si", -17.87, 4.22, 5.59], ["Si", -3.64, -0.79, 6.47], ["Si", -4.63, -2.43, 9.71], ["Si", -17.08, 6.12, 2.64], ["Si", -18.86, 4.45, 2.03], ["Si", -12.69, -5.84, -0.41], ["Si", -3.73, 2.5, 0.44], ["Si", -4.51, 0.78, 3.45], ["Si", -11.67, -4.19, -3.41], ["Si", -13.75, -4.09, -1.91], ["Si", -10.71, -4.27, -1.11], ["Si", -12.76, -5.89, 5.45], ["Si", -14.71, -4.19, 0.66], ["Si", -15.24, -5.91, 3.43], ["Si", -11.86, -4.2, 2.59], ["Si", -12.64, -2.42, -0.42], ["Si", -3.74, 5.85, 0.48], ["Si", -4.58, 4.35, 3.37], ["Si", -11.84, -0.84, -3.47], ["Si", -12.53, -2.59, 5.62], ["Si", -14.61, -0.83, 0.4], ["Si", -15.34, -2.49, 3.54], ["Si", -11.81, -0.9, 2.4], ["Si", -10.83, -0.74, 4.97], ["Si", -12.62, 0.83, -0.46], ["Si", -14.34, 2.49, -5.48], ["Si", -15.29, 0.82, -2.57], ["Si", -11.87, 2.43, -3.46], ["Si", -12.61, 4.18, -0.41], ["Si", -20.0, 2.52, 6.46], ["Si", -15.24, 4.11, -2.73], ["Si", -11.8, 5.99, -3.41], ["Si", -12.6, 7.55, -0.54], ["Si", -14.38, -7.68, 6.49], ["Si", -9.79, -5.94, -2.65], ["Si", -11.83, 9.22, -3.48], ["Rh", -13.47, -5.85, 7.77], ["Rh", -8.14, -0.84, -1.88], ["Rh", -5.4, -0.81, -1.27], ["Rh", -13.49, -2.53, 7.87], ["Rh", -8.17, 2.48, -1.85], ["Rh", -16.22, -2.53, 7.21], ["Rh", -5.44, 2.53, -1.21], ["Rh", -13.59, 0.77, 1.81], ["Rh", -13.64, 2.6, 4.18], ["Rh", -16.5, 0.76, 1.25], ["Rh", -10.89, 2.44, 4.87], ["Rh", -13.72, 0.86, 7.82], ["Rh", -8.16, 5.85, -1.82], ["Rh", -5.47, 5.82, -1.21], ["Rh", -13.64, 4.2, 1.8], ["Rh", -13.61, 5.76, 4.24], ["Rh", -16.4, 4.28, 1.24], ["Rh", -10.92, 6.08, 5.02], ["Rh", -13.51, 4.08, 7.92], ["Rh", -7.94, 9.25, -1.8], ["Rh", -16.2, 4.21, 7.21], ["Rh", -13.51, 7.55, 1.81], ["Rh", -8.13, -4.05, 4.17], ["Rh", -10.8, -5.75, 1.06], ["Rh", -10.82, 9.14, 4.84], ["Rh", -13.6, 7.69, 7.81], ["Rh", -8.1, -4.13, 10.37], ["Rh", -10.82, 9.17, 10.92], ["Rh", -8.09, -2.4, 1.79], ["Rh", -8.25, -0.9, 4.28], ["Rh", -10.8, -2.74, 1.05], ["Rh", -5.42, -0.81, 4.89], ["Rh", -8.05, -2.62, 7.92], ["Rh", -8.11, -0.95, 10.31], ["Rh", -10.76, -2.35, 7.13], ["Rh", -16.26, -7.36, 5.03], ["Rh", -8.1, 0.8, 1.81], ["Rh", -8.12, 2.56, 4.23], ["Rh", -10.85, 0.86, 1.19], ["Rh", -5.29, 2.56, 4.83], ["Rh", -8.1, 0.96, 7.93], ["Rh", -8.15, 2.6, 10.34], ["Rh", -10.85, 0.64, 7.14], ["Rh", -16.29, -4.41, 4.96], ["Rh", -8.14, 4.15, 1.81], ["Rh", -8.21, 5.81, 4.19], ["Rh", -10.87, 4.19, 1.23], ["Rh", -5.49, 5.89, 4.85], ["Rh", -8.09, 4.09, 7.9], ["Rh", -8.38, 5.69, 10.34], ["Rh", -10.8, 4.2, 7.25], ["Rh", -16.36, -0.66, 4.97], ["Rh", -8.14, 7.74, 1.92], ["Rh", -10.84, 7.51, 1.12], ["Rh", -16.28, 2.55, -1.15], ["Rh", -19.0, 2.79, 4.03], ["Rh", -16.35, 2.32, 4.92], ["Rh", -8.11, 10.74, 2.0], ["Rh", -2.53, -0.87, 4.27], ["Rh", -5.37, -2.44, 1.18], ["Rh", -13.56, -7.75, 4.14], ["Rh", -5.27, -2.46, 7.3], ["Rh", -16.29, 6.14, 4.96], ["Rh", -2.63, 1.05, 2.02], ["Rh", -5.36, 0.79, 1.21], ["Rh", -13.5, -5.9, 1.84], ["Rh", -13.6, -4.09, 4.17], ["Rh", -5.38, 0.77, 7.27], ["Rh", -10.87, -4.34, 4.91], ["Rh", -13.51, -2.68, -4.15], ["Rh", -13.63, -0.85, -1.86], ["Rh", -5.41, 4.19, 1.18], ["Rh", -10.89, -0.85, -1.24], ["Rh", -13.55, -2.48, 1.79], ["Rh", -13.43, -0.92, 4.21], ["Rh", -16.27, -2.46, 1.23], ["Rh", -13.54, 0.72, -4.21], ["Rh", -13.59, 2.55, -1.86], ["Rh", -5.41, 7.71, 1.15], ["Rh", -10.89, 2.47, -1.23], ["Rh", -13.38, 4.35, -4.33], ["Rh", -13.68, 5.81, -1.84], ["Rh", -5.38, 10.72, 1.08], ["Rh", -10.89, 5.87, -1.24], ["Rh", -13.49, 7.49, -4.26], ["Rh", -8.21, -4.16, -1.86], ["Rh", -10.79, -5.89, -4.86], ["Rh", -10.84, 9.29, -1.27]]}, "notes_on_the_results": {"doubts": ["The perfect crystal has few or slow carriers, which so few k-points sample poorly, so with few or weak defects the value may be off severalfold.", "A cell changed its shape by 9%, which a film's surroundings might not allow. So it may no longer have the named structure."]}, "run_times": ["relaxations with the learned potential PET-MAD, and not DFT, 4 runs (200 atoms): 24 to 687 s each on 4 vCPUs (Intel Xeon).", "PBEsol relaxation, in VASP, 5 runs (200 atoms): 439 to 3,304 s each on 32 vCPUs (AMD EPYC, Intel Xeon).", "r²SCAN single point with optical matrix elements, in VASP, 6 runs (200 atoms): 1,571 to 4,256 s each on 32 vCPUs (AMD EPYC, Intel Xeon).", "PBEsol single point with optical matrix elements, in VASP, 6 runs (200 atoms): 848 to 1,851 s each on 32 vCPUs (AMD EPYC, Intel Xeon).", "LDA single point with optical matrix elements, in VASP, 6 runs (200 atoms): 1,224 to 1,695 s each on 32 vCPUs (AMD EPYC, Intel Xeon)."]}